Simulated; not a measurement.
{"formula": "CsCeAuTe3", "space_group": "Cmcm", "property": "spin–orbit splittings at the band edges", "method": {"name": "r²SCAN with spin–orbit coupling", "program": "dft", "known_error": "In our tests on 11 semiconductors with no atom heavier than tellurium, r²SCAN's split-off energies were typically 5% under the measured ones (in Carrier and Wei, arXiv:cond-mat/0403409), while its gaps are usually too narrow, and its spin splittings have had only one test against measurement (Sakano et al., arXiv:1205.3005)."}, "notes": ["The bands, and so the gap, were made self-consistent with spin–orbit coupling, with no atom moved.", "The crystal has an inversion, which with time reversal keeps every level twofold, so no band's spins are split.", "Coordinates of k are in the reciprocal axes of the conventional cell.", "The remaining notes are on the crystal's structure and ground state.", "r²SCAN leaves the 4f electron of trivalent Ce at the Fermi level, which can make an insulator a metal. A partly filled 4f shell has several states in r²SCAN, and a calculation can end in one that is up to 0.1 eV per atom above the lowest.", "Without spin–orbit coupling, a narrow gap in r²SCAN+rVV10 of a compound of Sb, Te, Hg or Tl can be too wide as well as too narrow.", "With spin–orbit coupling a gap in r²SCAN+rVV10 is usually too narrow, so it needn't be nearer the real one than the gap without."], "caution": "Some of these results are doubtful; see the notes after them.", "structure": {"cell": {"a": 4.434, "b": 16.699, "c": 11.461}, "sites": [["Cs", "4c", 0, 0.251, 0.25], ["Ce", "4a", 0, 0, 0], ["Au", "4c", 0, 0.5379, 0.25], ["Te", "4c", 0, 0.9354, 0.25], ["Te", "8f", 0, 0.3743, 0.5483]], "relaxed_in": "r²SCAN+rVV10", "starting_structure": "a guess, made by putting other elements into another crystal's structure, and relaxing or resizing it with learned potentials"}, "values": {"r²SCAN_gap_without_the_coupling_eV": 0.46, "r²SCAN_gap_with_the_coupling_eV": 0.34, "valence_top_at": "Γ", "conduction_bottom_at": "near k = (0.5, 0.17, 0)", "valence_spin_splitting_meV": 0, "valence_spin_splitting_coefficient_α_eV_Å": 0, "conduction_spin_splitting_meV": 0, "conduction_spin_splitting_coefficient_α_eV_Å": 0}, "ground_state": {"method": "r²SCAN+rVV10", "program": "dft", "energy_above_hull_meV_per_atom": 1, "magnetic_order": "none"}, "notes_on_the_results": {"notes": ["Without the coupling, the valence edge at Γ has three levels within 396 meV. With it, the second pair of levels there lies 249 meV lower than the first, and the third 486 meV lower. The closest fit to one threefold level has a split-off energy of 247 meV. That doesn't count as a value, since levels so far apart may be unrelated, and fit by chance.", "Without the coupling, the conduction edge isn't a threefold level that lies clear of the other bands, so it gets no split-off energy.", "The remaining notes are on the crystal's structure and ground state.", "Its Ce comes out tetravalent, with no moment, which is doubtful in a compound without N, O, F or Cl: in our tests Ce was trivalent in all 30 such compounds that had a gap and a measured structure, though most of their formulas ask for that. So the real crystal, if it exists, may have moments on Ce, and then a narrower gap or none, whatever the method's usual error."]}, "run_times": {"this_property": ["r²SCAN single point, 2 runs (12 atoms): 17 s (24 k-points) and 43 s (120 k-points) on 4 vCPUs (Intel Xeon).", "r²SCAN single point with band energies, 2 runs (12 atoms, 81 k-points): 12 s (bands at 83 k-points) and 13 s (bands at 29 k-points) on 16 vCPUs.", "r²SCAN+SOC single point with band energies (12 atoms, 48 k-points, with a search for the band edges over many further k-points): 48 s on 16 vCPUs (Intel Xeon).", "Together these used 23 vCPU-minutes."]}}